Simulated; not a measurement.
{"formula": "Na3Ce2VSe6", "space_group": "C2/m", "property": "band gap", "method": {"name": "HSE06, without phonons or spin–orbit coupling", "program": "dft", "known_error": "In our tests on 44 magnetic insulators of 3d metals, HSE06 missed the measured gap, mostly an edge of absorption, by 0.7 eV on average, and was usually too wide."}, "notes": ["The least direct gap is taken within one spin.", "HSE06 can open a false gap in a magnetic chalcogenide, pnictide or intermetallic compound of V, Cr, Fe, Co or Ni that is really a metal, or make a real gap far too wide: in one of our tests three times the measured one.", "Coordinates of k are in the reciprocal axes of the conventional cell.", "The remaining notes are on the crystal's structure and ground state.", "r²SCAN leaves the 4f electron of trivalent Ce at the Fermi level, which can make an insulator a metal. A partly filled 4f shell has several states in r²SCAN, and a calculation can end in one that is up to 0.1 eV per atom above the lowest.", "Without a U, r²SCAN+rVV10 can turn an insulating sulfide or selenide with moments into a metal, as r²SCAN did GaV₄S₈ in our tests, though most such metals had no gap in HSE06 either.", "r²SCAN+rVV10 can give a metal moments that are too large, or that the real one lacks, and can choose the wrong order."], "caution": "The crystal's structure or ground state is in some doubt; see the notes after the results.", "values": {"band_gap_eV": 1.76, "gap_type": "indirect", "valence_top_at": "Γ", "conduction_bottom_at": "zone-boundary point k = (0, 1, 0)", "least_direct_gap_eV": 1.79, "least_direct_gap_at": "zone-boundary point k = (0, 1, 0)"}, "structure": {"cell": {"a": 7.053, "b": 12.255, "c": 7.29, "beta": 108.98}, "sites": [["Na", "2a", 0, 0, 0], ["Na", "4g", 0, 0.3307, 0], ["Ce", "4h", 0, 0.1668, 0.5], ["V", "2d", 0, 0.5, 0.5], ["Se", "4i", 0.2634, 0, 0.7288], ["Se", "8j", 0.2334, 0.3437, 0.7311]], "relaxed_in": "r²SCAN+rVV10", "starting_structure": "a calculated one from the Alexandria database"}, "ground_state": {"method": "r²SCAN+rVV10", "program": "dft", "energy_above_hull_meV_per_atom": 34, "band_gap_eV": 0.0, "magnetic_order": "ferromagnetic", "kind_of_order_is_decided_in_this_method": false}, "notes_on_the_results": {"notes": ["Both edges belong to the majority spin.", "The structure was relaxed as a metal's, since r²SCAN+rVV10 leaves it no gap.", "The remaining notes are on the crystal's structure and ground state.", "The magnetic order is undecided, since the lowest states are too close to rank with confidence.", "The magnetic order is in doubt, since the runs that ranked the orders may have filled the orbitals differently.", "The ground state's Fermi level lies less than 0.1 eV below a gap of about 0.6 eV, with 1 hole between them for every 12 atoms."]}, "run_times": {"this_property": ["HSE06 single point with band energies (12 atoms, 4×4×4 k-mesh, bands at 10 k-points, spin-polarised): 38 min on 16 vCPUs (Intel Xeon)."]}}